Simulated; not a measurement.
{"fragment": "cyclo[CCHCHCHCHCH]", "formula": "C6H5", "covered_by": "Si*, 21 in the cell, or 16.9 a nm²", "face": "tetragonal MoSi₂(112)", "about": "Part of a network of reactions for the thermal atomic layer deposition of MoSi2 on itself. The slab was cut from the crystal at rev-vdW-DF2's lattice (a = 3.215, c = 7.867 Å), and is 8.3 Å thick, with its lowest 57% of atoms held and Si outermost. In rev-vdW-DF2 it had the lowest surface energy of 19 endings of 9 low-index faces that aren't polar, each in its smallest cell, at chemical potentials midway between those of the film's equilibria with its two neighbouring solids. In rev-vdW-DF2's tests of this slab with Cl, CO and an adatom, a finer k-mesh than the energies' moved an energy of adsorption by up to 0.02 eV (1.8%), a wider cell (where the site was the same) by 0.03 eV (2.3%), and more held layers by 0.09 eV (7.4%), where the percentages are of those energies' mean size. Its outer atoms shift off their symmetric places, in patterns that lie within 0.02 eV a cell of one another. The film is taken to be this form of the crystal, though it may grow in another, or be amorphous.", "method": "Plane-wave PAW DFT in our DFT code. rev-vdW-DF2 made the structures and vibrations, from starts that learned potentials proposed, and r²SCAN+rVV10, optB88-vdW and RPBE are single points on those structures. optB88-vdW is close kin to rev-vdW-DF2, so their agreement shows little. RPBE has no dispersion, so it binds large fragments too weakly, to the slab and to each other. A star marks what is adsorbed. Energies are electronic, with no zero-point energy unless they say so. PET-MAD ran with D3 dispersion. The slab is Mo24Si60, with its lowest 48 atoms held, in a cell of 1.24 nm² by 30 Å, with a dipole correction. Its k-mesh is 2×2 shifted for structures and 3×3 for energies, which are extrapolated from a Gaussian smearing of 0.2 eV. Each energy had a search for lower electronic states. rev-vdW-DF2's also tested for a magnet, and the other methods have spin only where it found one. In a bond or a structure the slab's atoms are marked (s) and the layer's (l), and z is from the slab's highest atom under the layer alone. Atoms count as bonded within 1.22 times the sum of their covalent radii plus 0.1 Å, and hollows of different stacking aren't told apart. Wavenumbers are with the slab held still, so by the reduced mass the stretch of a bond to one of its atoms is too low, by up to about half where that atom is much the lighter. The layer is held still too, so the stretch of a heavy atom's bond to one of its light atoms can be several times too low. The layer serves as the surface. Its atoms stay near their places in the lowest arrangement found in which all touch the slab, and none of the slab's moves by over about 1.8 Å. Each energy is taken against that layer alone. Whatever the equation names is added to the whole layer. Whether such a layer would form, or last at a process's temperature, isn't tested here.", "the_layer_alone_in_rev-vdW-DF2": {"copies_by_their_bonds": {"Si to 1 Si": 10, "Si to 1 Mo and 2 Si": 5, "Si to 1 Mo and 3 Si": 2, "no bond to the slab": 2, "Si to 1 Mo and 1 Si": 1, "Si to 1 Mo and 4 Si": 1}, "contacts_of_bonding_length_between_copies": {"Si–Si": 33}, "it_rebuilds_the_face": "It moves atoms of the slab by up to about 1.6 Å."}, "known_errors": ["Against 9 binding energies of H, O and small molecules on Ru, Rh and Ir, derived from measurements, the mean absolute error was 0.33 eV (29% of the mean size) in rev-vdW-DF2, 0.49 (43%) in r²SCAN+rVV10, 0.33 (29%) in optB88-vdW and 0.29 (25%) in RPBE. In rev-vdW-DF2, all of them were too strong. RPBE's error is mostly that of NH₃ and two alkanes, which it binds too weakly or not at all. In rev-vdW-DF2, 7 differences between them of over 0.2 eV (0.61 on average) were 25% off, and 100% had the right sign. So rev-vdW-DF2 missed our pass mark (0.2 eV and 25%, with differences under 50% off and 85% right in sign). Trends between faces are barely tested. No measured case had a halogen, a precursor or a large ligand, or was on Mo or a compound.", "That check is of clean faces. Among spectators only two values were checked, water's binding among O on Ru and CO's barrier to burning among O on Rh (with 0.44 of a layer, against the measured 0.5), and the mean absolute error was 0.18 eV (20% of the mean size) in rev-vdW-DF2, 0.33 (37%) in r²SCAN+rVV10, 0.18 (21%) in optB88-vdW and 0.27 (30%) in RPBE. These are too few for a pass.", "A lower arrangement may exist. A fragment that is no step's reactant has seldom had such a start.", "Of 161 random states and tops on covered faces, a search twice as long from another seed found one lower by over 0.1 eV for 29 (18%), by 1.12 eV at most, and only a higher one for 25. It found one for 1 of the 2 that had none.", "In 14 random cases with no spin in the narrower cells, VASP's r²SCAN+rVV10 gave the saddles' heights over their two ends within 0.008 eV of this program's on average (1.0% of their mean size), and 0.04 eV at worst."], "search": "The learned potential PET-MAD relaxed 112 starts, and then 96 changes to the lowest. Another learned potential relaxed the lowest again, with more starts. DFT relaxed 3 of the proposed structures.", "reaction": "6 CH4(g) → cyclo[CCHCHCHCHCH]* + 9.5 H2(g)", "its_energy_eV": {"covered": {"rev-vdW-DF2": 5.54, "r²SCAN+rVV10": 6.3, "optB88-vdW": 5.37, "RPBE": 7.01, "range": "1.64 eV, 27% of their mean size (0.93 eV without RPBE)", "signs": "agree"}, "clean": {"rev-vdW-DF2": 5.7, "r²SCAN+rVV10": 6.53, "optB88-vdW": 5.55, "RPBE": 6.87}}, "rise_from_the_clean_face_eV": {"rev-vdW-DF2": -0.17, "r²SCAN+rVV10": -0.23, "optB88-vdW": -0.17, "RPBE": 0.14, "range": "0.37 eV, 208% of their mean size (0.06 eV without RPBE)", "signs": "differ, but only by RPBE's"}, "in_rev-vdW-DF2": {"bonded": "C to 1 Si", "bonded_on_the_clean_face": "C to 1 Si", "bonds_to_the_slab_Å": {"C1–Si(l)": [1.89]}, "own_bonds_Å": {"C1–C2": 1.41, "C2–C4": 1.4, "C4–C6": 1.4, "C6–C8": 1.4, "C1–C10": 1.41, "C8–C10": 1.4}, "bader_charge_e": -0.69, "bader_charges_e": {"C1": -0.7, "C2": -0.03, "C4": -0.01, "C6": -0.01, "C8": -0.02, "C10": -0.04}, "work_function_eV": {"the_layer_alone": 4.61, "with_it": 4.2}, "structure_Å": "C1 0.00 0.00 3.47; C2 -0.88 -0.92 4.08; H3 -0.92 -1.95 3.72; C4 -1.71 -0.52 5.12; H5 -2.41 -1.25 5.56; C6 -1.67 0.79 5.60; H7 -2.33 1.10 6.41; C8 -0.78 1.70 5.03; H9 -0.74 2.73 5.41; C10 0.04 1.31 3.97; H11 0.72 2.05 3.53; Si(l) 0.98 -0.53 1.95"}, "doubts": ["Some of these results are doubtful; see the notes after them."], "notes_on_the_results": {"doubts": ["cyclo[CCHCHCHCHCH]* moves distant atoms of the slab or the layer by up to 0.76 Å, so its energy may include a change of the face itself."]}, "run_times": ["a search for a fragment's layers with the learned potential PET-MAD (113 atoms): 2,237 s on 16 vCPUs (AMD EPYC).", "anneals by molecular dynamics, and relaxations with a learned potential, and not DFT (105 atoms): 147 s on one shared H100.", "relaxations with a learned potential, and not DFT, 2 runs (105 to 116 atoms): 1 to 28 s each on one shared H100.", "rev-vdW-DF2 relaxation of a slab in our DFT code, 8 runs (105 to 116 atoms): 83 to 545 s each on 16 vCPUs (AMD EPYC, Intel Xeon).", "rev-vdW-DF2 single point on a slab in our DFT code, with a search for lower electronic states, 6 runs (105 to 116 atoms): 33 to 846 s each on 16 vCPUs (AMD EPYC, Intel Xeon).", "a search for a fragment's poses with the learned potential PET-MAD (116 atoms): 1,374 s on 16 vCPUs (AMD EPYC).", "r²SCAN+rVV10 single point on a slab in our DFT code, with a search for lower electronic states, 3 runs (105 to 116 atoms): 152 to 539 s each on 16 vCPUs (AMD EPYC, Intel Xeon).", "optB88-vdW single point on a slab in our DFT code, with a search for lower electronic states, 3 runs (105 to 116 atoms): 50 to 80 s each on 16 vCPUs (AMD EPYC, Intel Xeon).", "RPBE single point on a slab in our DFT code, with a search for lower electronic states, 3 runs (105 to 116 atoms): 64 to 88 s each on 16 vCPUs (Intel Xeon).", "rev-vdW-DF2 force constants of an adsorbate by finite differences in our DFT code, 2 runs (116 atoms): 515 to 691 s each on 16 vCPUs (AMD EPYC)."]}